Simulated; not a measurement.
{"formula": "Cs3NpO2Cl4", "space_group": "C2/c", "property": "band gap", "method": {"name": "HSE06, without phonons or spin–orbit coupling", "program": "dft", "known_error": "We have no test on such magnets, and in our tests on four magnetic dioxides of actinides HSE06 missed the measured gap by 0.3 eV on average."}, "notes": ["Spin–orbit coupling, which is left out, splits a partly filled f shell, and may change this gap markedly.", "Coordinates of k are in the reciprocal axes of the conventional cell.", "The remaining notes are on the crystal's structure and ground state.", "A partly filled 5f shell has several states in r²SCAN, and a calculation can end in one that is up to 0.1 eV per atom above the lowest, with another gap and another ranking of the magnetic orders.", "The ground state's moments on neptunium are the spins alone, without the orbital moments that spin–orbit coupling brings. The real moments on neptunium, and their order, may be quite different, or they may vanish.", "r²SCAN puts the filled 5f levels of neptunium too high and the empty ones too low, so the real gap may be much wider than r²SCAN's, as it was by 1.5 to 2 eV in our tests of three dioxides.", "r²SCAN+rVV10 can choose the wrong magnetic order, or give one to a crystal that really has none."], "caution": "The crystal's structure or ground state is in some doubt; see the notes after the results.", "values": {"band_gap_eV": 4.07, "gap_type": "direct", "valence_top_at": "zone-boundary point k = (1, 0, 0)", "conduction_bottom_at": "zone-boundary point k = (1, 0, 0)", "least_direct_gap_eV": 4.07, "band_gap_with_spin_orbit_eV": null}, "structure": {"cell": {"a": 15.575, "b": 7.166, "c": 12.657, "beta": 117.57}, "sites": [["Cs", "4e", 0, 0.0741, 0.25], ["Cs", "8f", 0.1508, 0.3102, 0.6274], ["Np", "4c", 0.25, 0.25, 0], ["O", "8f", 0.1983, 0.1053, 0.8665], ["Cl", "8f", 0.0959, 0.1793, 0.0468], ["Cl", "8f", 0.1533, 0.4442, 0.3641]], "relaxed_in": "r²SCAN+rVV10", "starting_structure": "a measured one from the Crystallography Open Database"}, "ground_state": {"method": "r²SCAN+rVV10", "program": "dft", "energy_above_hull_meV_per_atom": 11, "band_gap_eV": 1.93, "band_gap_with_spin_orbit_eV": 1.75, "magnetic_order": "ferromagnetic", "kind_of_order_is_decided_in_this_method": false}, "notes_on_the_results": {"notes": ["Both edges belong to the majority spin.", "The conduction bands are as low at a point near k = (1, 0.27, 0), to within 0.01 eV.", "HSE06 with spin–orbit coupling isn't set up here for magnets. The change that the coupling makes in r²SCAN+rVV10 would leave a gap of 3.89 eV, but what it does to this partly filled shell there needn't hold in HSE06.", "The remaining notes are on the crystal's structure and ground state.", "The magnetic order is undecided, since the lowest states are too close to rank with confidence. The spins lie 7.2 Å or more apart and hardly couple, so they would be paramagnetic at all but the lowest temperatures."]}, "run_times": {"this_property": ["HSE06 single point with band energies (20 atoms, 12 k-points, bands at 6 k-points, spin-polarised): 18 min on 16 vCPUs (AMD EPYC).", "HSE06 single point with band energies (20 atoms, 12 k-points, bands at 6 k-points, spin-polarised): 6.0 min on 32 vCPUs (AMD EPYC).", "PBEsol+U single point, 3 runs (20 atoms, 4 k-points, spin-polarised): 17 s to 2.0 min each on 4 vCPUs (AMD EPYC), summing to 2.7 min.", "PBEsol+U search for the lowest filling of the orbitals (20 atoms, 4 k-points, spin-polarised, light settings): 3.5 min on 4 vCPUs (AMD EPYC).", "Together these used 8.5 vCPU-hours."]}}